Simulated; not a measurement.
{"film": "amorphous In–Ga oxide (In:Ga = 3:1)", "defect": "an oxygen vacancy", "method": "Plane-wave PAW DFT in VASP 6.6.1, with the potentials In_d, Ga_d_GW, Zn, O and H, at 450 eV, in a periodic amorphous cell of about 72 metal atoms, made self-consistent at the one k-point (¼, ¼, ¼). Each run begins with a rough one in PBEsol, which in a charged cell gives a BRMIX warning, as it starts from neutral atoms. Every run is a single point at a structure that r²SCAN relaxed in our DFT code, in a cell that a learned potential had quenched. A defect's structure is a minimum from a search about one site. It needn't be the lowest there, nor its charge the stable one. The cell has one defect for about 100 O, and a uniform background cancels any charge. Its O are matched to the perfect film's by the least movement, which also names any vacant site, and a distance from the defect is from the nearest of that site and its H. r²SCAN and LAK are meta-GGAs, and HSE06 is a screened hybrid. A hyperfine coupling, as ESR or ENDOR sees it, is between the cell's one unpaired electron and a nucleus, with the atoms at rest, scalar relativity and no spin–orbit coupling. It has an isotropic (Fermi contact) part and a dipolar one, and its principal values include both. The core's polarisation is included for O, and left out for the metals. The nuclear g-factors are 5.586 for ¹H, −0.758 for ¹⁷O, 1.231 for ¹¹⁵In, 1.344 for ⁶⁹Ga and 0.350 for ⁶⁷Zn, from PySCF's table. An atom's spin is that within its own sphere, so the atoms' spins add up to less than one, and H's small sphere holds only about 37% of a neutral H atom's. The spread is the share of the atoms over which the spin lies, by the participation ratio of their spins' sizes. The pattern's standard deviation is that in field of all the ESR lines together, resolved splittings included, from the couplings of all the cell's In, Ga and H, taken as those isotopes, over all directions, at a g of 2 and in a much greater field. It isn't one line's width, and where one nucleus gives most of it, ESR may see separate lines. In, Ga and Zn count as bonded to O within 2.65, 2.35 and 2.5 Å, and to H within 2.45, 2.2 and 2.25, and H to O within 1.3.", "film's_making": "The film is modelled by 8 cubic, periodic and stoichiometric cells of 180 atoms, with no surface and no hydrogen of their own. A learned potential cooled each from a melt, at 10 K/ps from 1,900 to 700 K, at no pressure. r²SCAN relaxed the cells to zero pressure, though a cube keeps a shear stress of about 1 GPa, and aged them: it put a vacancy (neutral, and +2) or a proton at each O, or a hydride beside each metal atom, relaxed, undid that and relaxed again, and kept any form that was over 0.04 eV lower with no O–O or metal–metal bond. A wider search can still find lower ones. A sputtered or ALD film isn't made so, and its structure may differ.", "known_errors": "Such a form is almost never the stable one, and many sites have none. Of about 2,100, 99% lay over the mean of the two neighbouring charges in HSE06, and a neutral H atom by 1.7 to 3.2 eV. In eight small radicals in r²SCAN, each element's largest principal values were on average within 3% of those of PySCF with all electrons. In another, whose spin lies in a p orbital of O, r²SCAN's isotropic part there was 50% too large, and HSE06's 4%. At a Zn with spin in its d shell, the core's term that is left out can exceed the isotropic coupling. In six defects' cells in r²SCAN, four k-points moved the largest isotropic coupling by at most 3%, though in three the gap closed, so a larger cell, which wasn't tried, might not hold the electron so. LAK's and HSE06's values are at r²SCAN's structure, and would differ at their own. No second code has repeated a film.", "lab_check": "Against the largest principal values at ten nuclei, of interstitial Zn in ZnSe, H in CaF₂, muonium in MgO and the radicals ZnH, GaO and InO, HSE06's median miss was 5%, with eight within 30%, which passes our bars of 15% and three quarters. r²SCAN's was 5%, and LAK's 6%. But the only Ga and In among them, in GaO and InO, were 46 and 68% too small in HSE06, 30 and 44% in r²SCAN, and 10 and 12% in LAK. We found no measured coupling of a vacancy, or in a film.", "series": "Hyperfine couplings: oxygen vacancies in amorphous In–Ga oxide (In:Ga = 3:1)", "cell": {"name": "cell 2, site 136, from a later search", "atoms_with_no_defect": "In54 Ga18 O108", "side_Å": 13.36, "film's_density_g/cm³": 6.51}, "charge": "+1", "metals_about_the_vacant_site_in_the_perfect_film": "In3Ga", "atoms_within_4_Å_of_the_defect_or_described_below,_by_their_numbers_in_this_cell,_xyz_in_Å": "the vacant site: 0.00 0.00 0.00; Ga 63: 0.58 -0.02 -1.69; In 51: 1.31 0.10 1.91; In 9: -2.13 0.99 -0.40; O 117: -1.03 0.75 -2.32; O 140: 1.71 -1.85 0.95; O 107: 1.71 1.43 -1.63; O 166: -1.61 1.82 1.46; O 129: -0.51 -0.19 2.88; O 77: -2.77 -1.06 -0.60; O 114: 1.56 -1.35 -2.43; In 12: 0.08 -3.07 1.04; O 80: 1.02 2.18 2.29; O 108: -0.77 -3.27 -0.87; O 155: -1.36 3.17 -0.75; O 172: 3.27 0.49 1.26; In 40: 0.00 2.76 -2.48; O 136: -1.81 -2.58 1.97; Ga 58: -2.24 0.69 2.89; In 46: 3.10 -2.07 -1.03; Ga 67: -1.13 3.60 1.13; In 41: 3.61 1.50 -0.51; In 2: -2.10 -0.25 -4.17", "about_this_form": ["In r²SCAN this form's highest filled level lies over the conduction edge or within 0.6 eV of it, so in a larger cell the band may take its electrons."], "electrons": "one more than O²⁻, OH⁻, H⁻ and H₂ need", "spin's_spread": {"r²SCAN": 0.057, "LAK": 0.05, "HSE06": 0.048}, "atom_with_the_most_spin_in_its_sphere": {"r²SCAN": "Ga 63", "LAK": "Ga 63", "HSE06": "Ga 63"}, "nuclei,_which_are_any_H_and_the_atoms_with_the_most_spin_or_contact_density": [{"nucleus": "⁶⁹Ga of atom 63", "neighbours": "O at 1.81, 1.84 and 1.89 Å; nearest metal In at 2.95 Å", "from_the_defect_Å": 1.78, "in_the_perfect_film": "O at 1.81, 1.83, 1.86 and 1.90 Å; nearest metal In at 2.93 Å", "moved_from_there_Å": 0.11, "spin_in_s,_p_and_d": {"r²SCAN": "0.074 0.077 0.008", "LAK": "0.080 0.081 0.008", "HSE06": "0.077 0.079 0.011"}, "isotropic_coupling_MHz": {"r²SCAN": 1447, "LAK": 1569, "HSE06": 1477}, "principal_values_MHz": {"r²SCAN": [1394, 1396, 1552], "LAK": [1508, 1510, 1688], "HSE06": [1422, 1424, 1586]}}, {"nucleus": "¹⁷O of atom 117", "neighbours_(and_how_many_O_each_metal_has)": "Ga at 1.89 Å (3 O), In at 2.22 Å (5 O), In at 2.27 Å (6 O), In at 2.36 Å (5 O)", "from_the_defect_Å": 2.65, "in_the_perfect_film": "Ga at 1.90 Å (4 O), In at 2.24 Å (5 O), In at 2.24 Å (6 O), In at 2.30 Å (6 O)", "moved_from_there_Å": 0.11, "spin_in_s,_p_and_d": {"r²SCAN": "0.009 0.054 0.000", "LAK": "0.009 0.060 0.000", "HSE06": "0.010 0.054 0.000"}, "isotropic_coupling_MHz": {"r²SCAN": -85, "LAK": -87, "HSE06": -91}, "principal_values_MHz": {"r²SCAN": [-74, -75, -107], "LAK": [-76, -76, -109], "HSE06": [-80, -80, -115]}}, {"nucleus": "¹⁷O of atom 107", "neighbours_(and_how_many_O_each_metal_has)": "Ga at 1.84 Å (3 O), In at 2.21 Å (5 O), In at 2.32 Å (6 O), In at 2.37 Å (5 O)", "from_the_defect_Å": 2.76, "in_the_perfect_film": "Ga at 1.83 Å (4 O), In at 2.20 Å (5 O), In at 2.24 Å (5 O), In at 2.38 Å (6 O)", "moved_from_there_Å": 0.16, "spin_in_s,_p_and_d": {"r²SCAN": "0.005 0.040 0.000", "LAK": "0.006 0.047 0.000", "HSE06": "0.006 0.039 0.000"}, "isotropic_coupling_MHz": {"r²SCAN": -49.2, "LAK": -51.4, "HSE06": -51.6}, "principal_values_MHz": {"r²SCAN": [-40.8, -40.9, -65.9], "LAK": [-42.5, -42.7, -69.1], "HSE06": [-43.1, -43.3, -68.5]}}, {"nucleus": "¹¹⁵In of atom 9", "neighbours": "O at 2.04, 2.10, 2.16, 2.22 and 2.34 Å; nearest metal Ga at 3.16 Å", "from_the_defect_Å": 2.38, "in_the_perfect_film": "O at 2.06, 2.14, 2.21, 2.27, 2.30 and 2.30 Å; nearest metal Ga at 3.10 Å", "moved_from_there_Å": 0.18, "spin_in_s,_p_and_d": {"r²SCAN": "0.009 0.004 0.003", "LAK": "0.008 0.003 0.003", "HSE06": "0.011 0.005 0.003"}, "isotropic_coupling_MHz": {"r²SCAN": 278, "LAK": 219, "HSE06": 307}, "principal_values_MHz": {"r²SCAN": [269, 272, 293], "LAK": [209, 212, 236], "HSE06": [297, 299, 326]}}, {"nucleus": "¹¹⁵In of atom 51", "neighbours": "O at 2.09, 2.10, 2.13, 2.21 and 2.21 Å; nearest metal In at 3.24 Å", "from_the_defect_Å": 2.32, "in_the_perfect_film": "O at 2.11, 2.13, 2.14, 2.20, 2.27 and 2.27 Å; nearest metal In at 3.11 Å", "moved_from_there_Å": 0.06, "spin_in_s,_p_and_d": {"r²SCAN": "0.005 0.005 0.003", "LAK": "0.004 0.004 0.004", "HSE06": "0.007 0.006 0.004"}, "isotropic_coupling_MHz": {"r²SCAN": 158, "LAK": 107, "HSE06": 182}, "principal_values_MHz": {"r²SCAN": [148, 150, 176], "LAK": [96, 98, 126], "HSE06": [170, 172, 203]}}, {"nucleus": "¹¹⁵In of atom 2", "neighbours": "O at 2.09, 2.10, 2.12, 2.23 and 2.36 Å; nearest metal In at 3.07 Å", "from_the_defect_Å": 4.68, "in_the_perfect_film": "O at 2.10, 2.12, 2.13, 2.20 and 2.24 Å; nearest metal In at 3.05 Å", "moved_from_there_Å": 0.16, "spin_in_s,_p_and_d": {"r²SCAN": "0.004 0.002 0.001", "LAK": "0.004 0.002 0.001", "HSE06": "0.005 0.002 0.001"}, "isotropic_coupling_MHz": {"r²SCAN": 138, "LAK": 110, "HSE06": 129}, "principal_values_MHz": {"r²SCAN": [135, 135, 144], "LAK": [106, 107, 116], "HSE06": [125, 126, 135]}}], "ESR_pattern's_standard_deviation_mT": {"whole": {"r²SCAN": 73.4, "LAK": 71.4, "HSE06": 74.5}, "without_the_nucleus_that_adds_most": {"r²SCAN": 45.2, "LAK": 34.0, "HSE06": 45.4}}, "run_times": ["r²SCAN single point with spin, and hyperfine couplings, in VASP (179 atoms): 1,558 s on 16 vCPUs (Intel Xeon).", "LAK single point with spin, and hyperfine couplings, in VASP (179 atoms): 3,494 s on 16 vCPUs (Intel Xeon).", "HSE06 single point with spin, and hyperfine couplings, in VASP (179 atoms): 4,980 s on 32 vCPUs (AMD EPYC)."]}